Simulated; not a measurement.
{"formula": "IrGa2Al6", "space_group": "P-62m", "property": "Bader charges", "method": {"name": "r²SCAN, with Bader's analysis of the density", "program": "our DFT code", "known_error": "In our tests on over 100 crystals, our DFT code's and VASP's mean charges of an element differed by 0.01 e in the median, and by about 0.3 e at most, in perchlorates, where our DFT code's match a calculation with all the electrons."}, "notes": ["Sites are numbered by element in the order of the structure's list, and are given only where an element's atoms differ by 0.05 e or more.", "A Bader charge is not an oxidation state: in a salt it's usually smaller, and in an alloy it also counts how the atoms share the space.", "Our own script averages the atoms' charges, and gives any maximum of the density on a bond between two like atoms of a non-metal or metalloid to those atoms.", "Electrons between the atoms, as in an electride, count as an atom's unless the density has a maximum there.", "The values leave out spin–orbit coupling."], "values": {"mean_charges_e": {"Ir": -4.93, "Ga": -1.87, "Al": 1.45}, "charges_of_unlike_sites_e": {"Al1": 1.18, "Al2": 1.71}, "mean_basin_volumes_Å3": {"Ir": 36.8, "Ga": 26.2, "Al": 9.8}}, "structure": {"cell": {"a": 6.894, "c": 3.595}, "sites": [["Ir", "1a", 0, 0, 0], ["Ga", "2d", "1/3", "2/3", 0.5], ["Al", "3f", 0.3721, 0, 0], ["Al", "3g", 0.7409, 0, 0.5]], "relaxed_in": "r²SCAN", "starting_structure": "a calculated one from the Alexandria database"}, "ground_state": {"method": "r²SCAN", "program": "our DFT code", "energy_above_hull_meV_per_atom": 63, "magnetic_order": "none"}, "notes_on_the_results": {"notes": ["The remaining notes are on the crystal's structure and ground state.", "The crystal's relaxation began in space group Amm2 with 9 atoms in the primitive cell, and ended within 0.03 Å of the higher symmetry of space group P-62m."]}, "run_times": {"this_property": ["Our DFT code, r²SCAN single point with Bader charges (9 atoms, 600 k-points): 49 s on 4 vCPUs (Intel Xeon)."]}}